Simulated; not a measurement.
{"film": "amorphous In–Zn oxide (In:Zn = 5:1)", "defect": "one added H", "series": "Added H atoms in amorphous In–Zn oxide (In:Zn = 5:1), from site to site", "method": "Plane-wave PAW DFT in our DFT code, at the one k-point (¼, ¼, ¼) and at the film's own fixed lattice. r²SCAN found the structures, with the middle of a smooth cutoff at 330 eV in the searches and then at 540 eV. HSE06, DD-PBE0 and HISS are single points at those structures, at 510 eV. DD-PBE0 has 1/ε∞ = 0.244 of exact exchange, by the film's calculated ε∞, and HISS is a double range-separated hybrid. An even number of electrons was relaxed without spin, and then tested for a lower magnetic state in r²SCAN, but in the hybrids only at saddles with a narrow gap. \"HSE06, relaxed\" is no single point, but has each structure converged again in HSE06. At each charge DFT relaxed starting structures about the site, and for a full shell that stayed there a learned potential proposed more. The lowest form at the site was taken, which needn't be the lowest in the cell. Where hops were searched, it then settled, step by step, into any lower minimum that it reaches with its electrons kept, either over less than 0.2 eV or, if that minimum is no hop away, by a way no higher than its lowest hop. Values are for the settled form unless they say otherwise. H was searched throughout one sphere, of radius 3.5 Å about an O, so its forms lie at different places. At +1 it's a hydroxyl. At −1 it was searched as H⁻ on metal, and separately as a hydroxyl beside two electrons that metals trap within 4.2 Å of the H, and a level takes the lower of those in each method unless it says otherwise. That second search mostly began by drawing two metals together as the O between them made way. It had no learned potential, hops or settling, so how fast its form arises is unknown, and charge 0 wasn't started from it. A formation energy has the Fermi level at the conduction edge, counts O from ½O₂ and H from ½H₂ at rest, and has Kumagai and Oba's correction for a charge's images. A level (q/q′) is the Fermi level at which those charges tie. Levels are counted from the same method's conduction edge in the perfect cell, with its atoms at rest, so a negative one is in the gap and a positive one in the band. That edge is at Γ, from a 2×2×2 mesh. Electrons that spread over more than a quarter of the atoms are the band's, and give no value. Atoms' shares and charges, lengths and harmonic wavenumbers are r²SCAN's. A free energy adds the ideal gas and three modes for each atom that comes or goes, and no other change in the film's vibrations or edges. To see whether the glass itself had relaxed, each full shell's form was undone, with any missing O put back in the best of up to 25 holes. A form one hop away wasn't, and may include such a gain. It's the end of one of the lowest few hops, and others may end lower. In, Ga and Zn count as bonded to O within 2.65, 2.35 and 2.5 Å, and to H within 2.45, 2.2 and 2.25. A bond to O is broken or made if it passes that by 0.15 Å on both sides. Coordinates are in Å from the O, the vacant site, the H or the middle of two H.", "film's_making": "The film is modelled by 7 cubic, periodic and stoichiometric cells of 174 atoms, with no surface and no hydrogen of their own. A learned potential cooled each from a melt, at 30 K/ps from 1,900 to 700 K, at no pressure. Most compositions were cooled more slowly, but those like this one then tend to crystallise. 1 more of this film's cells was dropped for beginning to crystallise. r²SCAN relaxed the cells to zero pressure, though a cube keeps a shear stress of about 1 GPa, and aged them: it put a vacancy (neutral, and +2) or a proton at each O, or a hydride beside each metal atom, relaxed, undid that and relaxed again, and kept any form that was over 0.04 eV lower with no O–O or metal–metal bond. A wider search can still find lower ones. A sputtered or ALD film isn't made so, and its structure may differ.", "known_errors": "At 34 sites r²SCAN's search was repeated with twice the effort and another seed. Of their 60 forms, 49 kept their energy within 0.05 eV. Seven came out lower, by up to 0.4 eV (about 30% of r²SCAN's gap), and four higher, by up to 0.75. Forms in five compositions were relaxed again in cells eight times as large, in r²SCAN at the lower cutoff and with no new search. Some bare vacancies then gave their electrons to the band, and fell by 0.4 to 1.5 eV (30% of r²SCAN's gap or more), so the small cell can hold forms that a film wouldn't. They were all three neutral ones whose filled level lay within 0.3 eV of the conduction edge, three of 13 from there to 0.7, and seven of nine at +1 within 0.6, but none of 13 deeper forms. With electrons kept at the defect, 39 levels moved by 0.05 eV (root mean square; 4% of that gap), and 81 formation energies by 0.06, but 20 others, in which more than five atoms move over 0.5 Å, by 0.18 (15%). At the same structures, 16 r²SCAN levels differed in VASP by 0.04 eV, and 40 formation energies by 0.07 (root mean squares; 3 and 5% of the gap). From each method's conduction edge, 29 levels lay on average 0.57 eV higher in r²SCAN than in the RPA with G₀W₀'s edge, and 0.40 higher in HSE06 (19 and 14% of G₀W₀'s gap). DD-PBE0's and HISS's differed from the RPA's by 2 and 5% of it (root mean squares), though their gaps are 17% wider. Those tests were made before the hydroxyl was searched at −1. With about twice the starts its energy stayed within 0.05 eV at 17 of 24 sites, fell at six, by up to 0.3 eV (about 25% of r²SCAN's gap), and rose at one, by 0.4. A site then also starts from the whole cell's other minima, which lowered about one in eight, by a median of 0.3 eV and up to 1.2. Others may be missed by as much. In cells eight times as large, 20 forms with two electrons trapped beside one H were relaxed again too. Five of the nine whose filled level lay over r²SCAN's conduction edge or within 0.3 eV of it gave them to the band, but none of 11 deeper ones. With their electrons kept, their levels moved by 0.05 eV (root mean square; 3% of r²SCAN's gap). With the hydroxyl, 13 r²SCAN levels differed in VASP by 0.02 eV (2% of the gap), and 11 lay on average 0.57 eV over the RPA's, HSE06's 0.36 over, DD-PBE0's 0.04 under and HISS's 0.06 over (19, 12, 1 and 2% of G₀W₀'s gap). The correction for images puts its whole charge at the H, which by a model of two point charges lowers its level by about 0.02 eV.", "lab_check": "We found no measured thermodynamic level or formation energy of this defect in an amorphous film, so those and their trends with composition are unchecked. r²SCAN and HSE06 make H a shallow donor in crystalline ZnO, In₂O₃ and β-Ga₂O₃, as H or muonium is observed to be, while DD-PBE0 and HISS put its (+1/−1) level 0.3 eV under β-Ga₂O₃'s conduction edge. In dense amorphous InGaZnO₄ each method makes the lowest H⁺ stabler than the lowest H⁻ up to the conduction edge, in all eight cells, and in HSE06 no neutral atom was stable at any of 58 sites, as measured carriers and muons imply. A hydroxyl beside two trapped electrons, which was searched after that check, is stabler than the cell's lowest H⁺ at the edge in one of them in DD-PBE0 and HISS, and in none in r²SCAN or HSE06. With no bar set, H⁻'s filled level there (at the 50 or so sites where it stood out from the valence band) was on average 27% shallower in HSE06 than a measured state that grows with H but may be OH's, and 3 to 6% deeper in HISS and DD-PBE0. Five of hydrogen's harmonic wavenumbers in crystalline ZnO and In₂O₃ were 5.3% from measured ones in r²SCAN (root mean square, with the stretches' anharmonicity taken out), which just misses our bar of 5%. HSE06's gap of amorphous InGaZnO₄ is 21% under measured ones, and DD-PBE0's and HISS's are 8 to 9% over.", "cell": {"atoms": "In60 Zn12 O102", "side_Å": 13.3, "film's_density_g/cm³": 6.63}, "site": "cell 1, site 137, an O that was chosen at random, apart from its cell's others", "cell's_gap_eV": {"r²SCAN": 0.87, "HSE06": 1.89, "DD-PBE0": 2.52, "HISS": 2.82, "HSE06, relaxed": 1.94}, "calculated_static_permittivity_in_the_correction": 15.4, "charges": [{"charge": "+1", "starting_structures": "56, of which 16 went to another place or bonding", "hydrogen_is": "a hydroxyl", "hydrogen": [{"nearest_O_Å": 1.002, "next_O_Å": 1.72, "between_those_O_Å": 2.71, "nearest_O's_metals": "In at 2.10 Å (4 O), In at 2.29 Å (6 O), In at 2.38 Å (6 O)", "Bader_charge_e": 0.61}], "from_the_chosen_site_Å": 2.05, "film's_change": {"furthest_move": "In by 0.60 Å", "move_over_0.5_Å": "1 In and 1 Zn", "bonds_broken": "1 In–O", "bonds_made": "1 In–O and 1 Zn–O"}, "atoms_within_3.5_Å_xyz": "H 0.00 0.00 0.00; O -0.13 0.93 -0.34; O 0.24 -1.68 0.27; In -1.37 0.58 -2.01; O 0.54 0.57 2.52; In -0.42 -1.40 2.22; O -2.42 -0.80 1.09; In 1.97 1.52 -1.28; In -0.25 2.52 1.31; In 2.05 -1.74 -0.94; O 1.70 -0.30 -2.43; O 2.99 0.05 -0.07; O -1.75 -1.48 -2.04; In -1.85 -2.47 -0.16; O 1.80 2.57 0.62; In 2.59 0.75 1.81; O -3.04 1.32 -1.09", "H's_wavenumbers_cm⁻¹": [3006, 1146, 1018], "formation_energy_eV": {"r²SCAN": -1.49, "HSE06": -1.41, "DD-PBE0": -1.12, "HISS": -1.09, "HSE06, relaxed": -1.34}, "of_which_the_images'_correction_in_r²SCAN_eV": 0.06, "a_lower_form_one_hop_away": {"hop": "the proton moves to another O", "barrier_in_r²SCAN_eV": 0.98, "formation_energy_eV": {"r²SCAN": -1.63, "HSE06": -1.58, "DD-PBE0": -1.29, "HISS": -1.32, "HSE06, relaxed": -1.51}}}, {"charge": "0", "searched_without": "any start from the hydroxyl beside trapped electrons, which with one electron may be a form too, and the lowest", "starting_structures": "2, of which 1 trapped their charge elsewhere in the film and 1 gave electrons to the conduction band", "no_form": "r²SCAN found none here, and the hybrids weren't tried."}, {"charge": "−1", "searched_as": "H⁻ on metal", "starting_structures": "45, of which 4 went to another place or bonding and 21 gave electrons to the conduction band", "hydrogen_is": "H on metal", "hydrogen": [{"nearest_O_Å": 2.629, "its_metals": "In at 1.87 Å (4 O), In at 2.03 Å (5 O)", "Bader_charge_e": -0.46}], "from_the_chosen_site_Å": 1.73, "film's_change": {"furthest_move": "O by 2.11 Å", "move_over_0.5_Å": "13 O and 4 In", "bonds_broken": "8 In–O and 2 Zn–O", "bonds_made": "8 In–O and 1 Zn–O"}, "atoms_within_3.5_Å_xyz": "H 0.00 0.00 0.00; In 0.42 0.15 -1.82; In 0.77 -1.20 1.45; O 1.44 0.77 2.06; O 1.46 2.02 -0.86; O 0.31 -2.65 0.01; O -2.39 -1.23 0.34; In -2.23 0.51 1.47; In 0.85 2.59 1.07; O -1.07 -1.03 2.57; O -0.77 -1.47 -2.47; O -1.20 2.28 1.89; O 2.06 -0.78 -2.59; In -1.58 -2.84 -1.10", "H's_wavenumbers_cm⁻¹": [1365, 818, 650], "formation_energy_eV": {"r²SCAN": 1.01, "HSE06": 0.87, "DD-PBE0": 0.59, "HISS": 0.39, "HSE06, relaxed": 0.82}, "of_which_the_images'_correction_in_r²SCAN_eV": 0.08}, {"charge": "−1", "searched_as": "a hydroxyl beside two trapped electrons", "starting_structures": "99, of which 76 gave electrons to the conduction band, 8 trapped their charge elsewhere in the film and 2 went to another place or bonding", "hydrogen_is": "a hydroxyl", "hydrogen": [{"nearest_O_Å": 1.008, "next_O_Å": 1.67, "between_those_O_Å": 2.66, "nearest_O's_metals": "In at 2.19 Å (5 O), In at 2.24 Å (6 O), In at 2.32 Å (3 O)", "Bader_charge_e": 0.6}], "trapped_electrons": {"of_the_highest_filled_level": "In with 3 O has 26% (and gains 0.80 e), In with 5 O has 11% (and gains 0.33 e)", "closest_of_those_metals": "In–In at 2.82 Å, against 3.44 in the perfect film"}, "from_the_chosen_site_Å": 2.41, "film's_change": {"furthest_move": "O by 2.69 Å", "move_over_0.5_Å": "9 O, 5 In and 1 Zn", "bonds_broken": "9 In–O", "bonds_made": "10 In–O and 2 Zn–O"}, "atoms_within_3.5_Å_xyz": "H 0.00 0.00 0.00; O -0.52 0.76 -0.40; O 1.16 -1.09 0.51; In -0.28 -0.06 -2.42; In -0.21 2.20 1.29; O 0.46 0.37 2.56; In -0.25 -1.69 2.00; O -2.23 -1.12 1.10; O -1.29 -1.70 -1.76; O 1.80 2.14 0.54; In -2.80 0.62 0.04; O 1.80 -0.36 -2.36; In 2.53 0.26 1.59; In 2.19 -2.00 -1.04; In 2.45 1.46 -1.32; O -2.31 2.11 1.52", "H's_wavenumbers_cm⁻¹": [2888, 1275, 958], "trapped_electrons'_Kohn–Sham_level_eV": {"r²SCAN": -0.23, "HSE06": -0.79, "DD-PBE0": -1.4, "HISS": -1.32, "HSE06, relaxed": -0.86}, "formation_energy_eV": {"r²SCAN": 0.52, "HSE06": 0.26, "DD-PBE0": -0.02, "HISS": -0.21, "HSE06, relaxed": 0.24}, "of_which_the_images'_correction_in_r²SCAN_eV": 0.08, "relaxed_at_+1,_in_r²SCAN_at_the_lower_cutoff": {"over_the_form_given_at_+1_eV": 1.05, "film's_furthest_atom_from_its_first_place_Å": 2.95}}], "level_(+1/−1)_from_the_conduction_edge_eV": {"r²SCAN": 1.01, "HSE06": 0.84, "DD-PBE0": 0.55, "HISS": 0.44, "HSE06, relaxed": 0.79}, "that_level_with_each_form_at_−1_eV": {"searched as H⁻ on metal": {"r²SCAN": 1.25, "HSE06": 1.14, "DD-PBE0": 0.85, "HISS": 0.74, "HSE06, relaxed": 1.08}, "searched as a hydroxyl beside two trapped electrons": {"r²SCAN": 1.01, "HSE06": 0.84, "DD-PBE0": 0.55, "HISS": 0.44, "HSE06, relaxed": 0.79}}, "that_level_with_the_lower_forms_one_hop_away_eV": {"r²SCAN": 1.08, "HSE06": 0.92, "DD-PBE0": 0.64, "HISS": 0.56, "HSE06, relaxed": 0.88}, "stable_charge_at_the_conduction_edge,_before_any_hop": {"r²SCAN": "+1", "HSE06": "+1", "DD-PBE0": "+1", "HISS": "+1", "HSE06, relaxed": "+1"}, "those_methods_agree_on_it": true, "notes": ["In the first form at −1, the film doesn't go back once the defect is undone, but in r²SCAN stays 0.42 eV over where it began.", "In the second form at −1, in r²SCAN, the highest filled level lies over the conduction edge or within 0.3 eV of it, so in a larger cell the band may take its electrons.", "In the second form at −1, the film doesn't go back once the defect is undone, but in r²SCAN stays 1.18 eV over where it began."], "note_on_the_runs": "A run of rough relaxations has up to four, with the time of all and the steps of the longest.", "run_times": ["rough r²SCAN relaxations of a search, in our DFT code, 33 runs (174 to 175 atoms): 34 to 756 s each on 8 vCPUs (AMD EPYC).", "relaxations with a learned potential, and not DFT, 2 runs (175 atoms): 7 to 8 s each on one shared H100.", "r²SCAN relaxation and single point, in our DFT code, 6 runs (174 to 175 atoms): 163 to 266 s each on 8 vCPUs (AMD EPYC).", "single points in HSE06, DD-PBE0, HISS, with the search for lower states, in our DFT code, 3 runs (174 to 175 atoms): 39 to 64 s each on one H200.", "HSE06 relaxation and single point, in our DFT code, 3 runs (174 to 175 atoms): 21 to 37 s each on one H200.", "r²SCAN force constants by finite differences, in our DFT code, 3 runs (175 atoms): 224 to 385 s each on 8 vCPUs (AMD EPYC).", "the molecule H₂ in each method, in our DFT code (2 atoms): 63 s on one H200.", "rough r²SCAN relaxations of a search, in our DFT code, 28 runs (174 to 175 atoms): 156 to 3,890 s each on 4 vCPUs (AMD EPYC, Intel Xeon).", "single points in HSE06, DD-PBE0, HISS, with the search for lower states, in our DFT code (175 atoms): 43 s on one H100.", "HSE06 relaxation and single point, in our DFT code (175 atoms): 31 s on one H100.", "rough r²SCAN relaxations of a search, in our DFT code (174 atoms): 17 s on one H200.", "r²SCAN relaxation and single point, in our DFT code (174 atoms): 19 s on one H200.", "single points in r²SCAN, HSE06, DD-PBE0, HISS, with the search for lower states, in our DFT code (174 atoms): 143 s on one H200.", "single points in HSE06, with the search for lower states, in our DFT code (174 atoms): 45 s on one H200."]}